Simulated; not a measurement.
{"formula": "Ba3Pd3Zn8", "space_group": "Immm", "property": "plasma frequency and Fermi velocity", "method": {"name": "r²SCAN", "program": "The DFT code and BoltzTraP2 26.3.1", "known_error": "In our tests on 28 metals, its plasma frequencies missed the measured ones by 13% in the median and were mostly too high, most of all in the magnets Fe and FeSn, at 1.7 and 2.6 times the measured."}, "notes": ["BoltzTraP2 interpolated the bands from 5924 irreducible k-points. The sums over the Fermi surface are at 300 K, without spin–orbit coupling. The plasma frequency is Drude's, unscreened. All electrons are taken to have one mean free path λ, which isn't calculated. Correlations that make electrons heavier are left out."], "structure": {"cell": {"a": 4.435, "b": 10.925, "c": 12.755}, "sites": [["Ba", "2a", 0, 0, 0], ["Ba", "4i", 0, 0, 0.3175], ["Pd", "2d", 0.5, 0, 0.5], ["Pd", "4h", 0, 0.2214, 0.5], ["Zn", "8l", 0, 0.287, 0.106], ["Zn", "8l", 0, 0.3044, 0.3112]], "relaxed_in": "r²SCAN", "starting_structure": "a calculated one from the Alexandria database"}, "values": {"plasma_frequency_eV": 3.62, "rms_fermi_velocity_1e5_m_per_s": 4.87, "resistivity_times_mean_free_path_1e-16_ohm_m2": 20.2, "lowest_plasma_frequency_eV": 2.85, "highest_plasma_frequency_eV": 4.42, "resistivity_times_mean_free_path_along_best_axis_1e-16_ohm_m2": 14.8, "resistivity_times_mean_free_path_along_worst_axis_1e-16_ohm_m2": 26.4}, "ground_state": {"method": "r²SCAN", "program": "dft", "energy_above_hull_meV_per_atom": 64, "magnetic_order": "none"}, "notes_on_the_results": {"notes": ["The plasma frequency is 4.42 eV along c, 3.40 along a and 2.85 along b, with a root mean square of 3.62. On their own k-mesh, these sums have 0.47 states per eV and atom at the Fermi level.", "The resistivity times λ is 14.8 × 10⁻¹⁶ Ω m² along c, 23.1 along a and 26.4 along b, with a harmonic mean of 20.2."]}, "run_times": {"this_property": ["r²SCAN single point with band energies, 16 runs (14 atoms, 135 k-points): from 9 s (bands at 54 k-points) to 99 s (bands at 790 k-points) on 16 vCPUs, summing to 14 min.", "BoltzTraP2, band interpolation and Boltzmann transport, 5 runs (14 atoms, 9 bands): from 3 s (54 irreducible k-points) to 24 s (2,106 irreducible k-points) on 4 vCPUs (AMD EPYC), summing to 42 s.", "BoltzTraP2, band interpolation and Boltzmann transport (14 atoms, 9 bands, 5,924 irreducible k-points): 1.9 min on 32 vCPUs (AMD EPYC).", "Together these used 4.8 vCPU-hours."]}}